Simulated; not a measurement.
{"material": "amorphous SiO₂/largely crystalline HfO₂ with an oxide layer of 75% Gd and 25% Ra", "family": "dipole layers between amorphous silica and largely crystalline hafnia", "design": {"dopant": "Gd", "codopant": "Ra", "share": 25}, "added_cations_1e14_per_cm2": {"Gd": 5.44, "Ra": 1.81}, "method": "Learned potentials made this structure. NEP89 quenched the two films, and PET-MAD relaxed them, and then, with every mass set to 25 u, melted the middle of the stack at 5000 K, held it at 3200 K for 4.5 ps, cooled it to 1400 K in 9 ps and then to 100 K, and relaxed it. r²SCAN in VASP at 420 eV (PAW, Γ point, dipole correction) then relaxed it for up to 12 steps, towards 0.12 eV/Å. Atoms tagged 0 stayed where the potentials put them, and those tagged 2 moved as one body. A threshold shift is the vacuum step of a blank, which is the same stack with a layer of HfO₂, less this stack's. The learned potential is poor for open 4f shells, so it melted Y in place of Gd, and only the DFT relaxation tells the two apart. There Gd is trivalent, with its 4f electrons held in the core, so their levels are left out of the gap. Our DFT code has no PAW file of Eu, Gd or Yb with 4f in the core, so VASP calculated these cells. The undoped ones are our DFT code's.", "check_against_measurements": "This method missed its check: for six elements, differences between mean shifts were 0.32 V off, where 0.25 was allowed and predicting no change gives 0.44. That supports a large change's direction, and not its size. The other quantities are unchecked. Measured with Gd alone, in other stacks: about −0.35 V from a cap of unknown dose, though +0.11 V without the gate's silicon overlayer (Caraveo-Frescas et al., Applied Physics Letters, 2012). No measured shift was compared for Ra.", "limits": "There is no silicon channel, gate metal or fixed charge, and the layer was put at the interface by hand. The potentials have no explicit long-range electrostatics. PET-MAD's energies favour large dipoles more than r²SCAN's do, so it probably exaggerates differences between layers. The slab's free faces can set its gap. The melt's height is fixed by an assumed volume for each oxide, which the added thickness mostly repeats.", "note": "This is one small glass. Its step scatters from glass to glass by 0.6 to 1.2 V, depending on the layer, so only the mean of many is a prediction. A state's shares are of its weight inside VASP's PAW spheres, and another division would give other shares.", "zero_of_the_shifts": "The blank only adds HfO₂ to HfO₂, which should shift nothing, yet its vacuum step lies 0.26 ± 0.05 V from that of the stack with no layer, for an unknown cause. So the zero of these shifts is unsure by about that much, and those from the blank were mostly more negative than the measured ones.", "threshold_shift_of_all_cells_V": {"mean": -0.665, "standard_error": 0.073, "cells": 128, "mean_from_the_stack_with_no_layer": -0.4}, "r2SCAN": {"vacuum_step_hafnia_less_silica_eV": -0.918, "slab_gap_eV": 4.459, "highest_filled_state_shares": {"O": 0.93, "Si": 0.0, "Hf": 0.04, "Gd": 0.02, "Ra": 0.01}, "lowest_empty_state_shares": {"O": 0.15, "Si": 0.0, "Hf": 0.81, "Gd": 0.03, "Ra": 0.01}, "threshold_shift_V": -0.727, "largest_force_left_eV_per_angstrom": 0.518, "dopants": {"Gd": {"effective_coordination_number": 4.74, "oxygen_bond_angstrom": 2.27, "share_of_its_oxygens_on_Si": 0.52, "share_of_its_oxygens_on_Hf": 0.56}, "Ra": {"effective_coordination_number": 7.61, "oxygen_bond_angstrom": 2.854, "share_of_its_oxygens_on_Si": 0.06, "share_of_its_oxygens_on_Hf": 0.94}}, "Si_O_Si_bridges": 43, "oxygens_on_one_Si": 10, "O_O_bonds": 0}, "structure_from_the_learned_potentials": {"cell_angstrom": [10.5, 10.5, 29.0], "elements": "O O O O O O Si Si Si O O O Si O Si Si Si Si O O O O O Si O O O Si O O Si O O O Si O O O Si O O Si O O O O O Si Si O Si O O O O O Si O O Si O Si O Si Si Si O O Si O O O O Hf Hf O Hf Hf O O Hf O O O Hf O O O O O O O Hf O Hf O O O O O Hf Hf O O O Hf Hf Hf O Hf O Hf O O O Hf O Hf O O O O O Hf O O O O O Hf O O Hf O Hf O O O Hf O O Hf Hf O O O Gd O O O Ra O O Gd Gd O Gd O Gd O Gd O Ra", "tags": "1100110000001101000110000111010110110110110000010000101110000101010101111222211212222121212221212122212221121111211212122121111222121111111122121111111111111111111", "positions_angstrom": [[0.089, 5.295, 12.408], [3.532, 4.877, 10.494], [2.245, 6.961, 5.808], [9.739, 0.756, 5.022], [4.21, 1.416, 12.196], [7.642, 10.351, 9.586], [4.377, 3.445, 6.59], [8.325, 4.834, 6.37], [2.793, 5.748, 6.736], [3.972, 4.904, 5.957], [1.731, 2.239, 8.66], [9.006, 8.667, 5.349], [4.823, 10.455, 12.018], [4.609, 3.259, 14.479], [6.05, 4.673, 8.598], [8.618, 0.791, 10.466], [5.438, 9.182, 6.426], [8.047, 7.608, 6.146], [8.058, 1.578, 6.792], [10.1, 2.605, 13.115], [3.282, 7.441, 10.612], [2.16, 9.079, 7.559], [0.265, 2.458, 6.598], [9.608, 6.411, 8.381], [4.755, 3.789, 8.15], [6.77, 3.8, 9.769], [2.634, 7.174, 13.368], [0.611, 9.996, 11.081], [3.973, 8.956, 5.75], [2.192, 4.18, 16.057], [6.451, 1.424, 6.67], [9.802, 1.566, 9.651], [6.106, 3.548, 12.437], [10.213, 9.863, 7.229], [9.27, 5.823, 11.549], [0.91, 3.358, 10.885], [1.187, 9.284, 5.151], [5.502, 6.06, 9.281], [6.186, 3.158, 14.132], [9.506, 5.06, 7.482], [9.504, 6.075, 9.957], [0.554, 3.682, 12.454], [5.422, 9.258, 8.069], [1.712, 4.614, 7.208], [3.032, 2.526, 6.476], [6.487, 8.022, 6.02], [5.645, 2.652, 5.958], [3.859, 6.188, 9.619], [9.346, 2.083, 5.932], [3.34, 6.514, 8.049], [2.411, 8.58, 6.023], [6.914, 4.845, 7.217], [7.761, 1.894, 11.269], [8.411, 7.38, 7.755], [0.394, 9.419, 9.64], [9.533, 10.338, 11.578], [0.836, 2.034, 9.981], [0.404, 7.352, 8.152], [8.251, 6.157, 5.433], [1.647, 2.975, 7.23], [6.047, 0.08, 5.866], [2.759, 8.061, 12.033], [5.942, 1.275, 8.203], [7.253, 3.438, 11.256], [10.173, 9.781, 5.608], [6.041, 10.39, 9.085], [8.738, 3.546, 5.448], [5.196, 10.275, 10.438], [0.667, 8.96, 8.172], [8.355, 4.499, 11.681], [1.196, 8.809, 11.993], [6.065, 10.062, 12.997], [2.774, 6.822, 19.096], [2.119, 4.648, 22.446], [9.116, 4.642, 22.452], [0.368, 0.506, 22.154], [0.373, 7.231, 23.548], [7.323, 8.698, 19.725], [5.37, 0.968, 16.469], [7.371, 5.757, 22.167], [9.314, 5.249, 16.981], [7.371, 0.508, 22.161], [5.622, 6.087, 23.978], [0.352, 3.228, 21.963], [3.869, 1.978, 23.547], [9.167, 4.597, 20.38], [2.118, 0.838, 23.964], [1.958, 3.892, 13.251], [5.616, 3.276, 23.932], [5.007, 8.843, 15.382], [2.128, 8.531, 23.91], [3.887, 8.48, 21.959], [0.364, 1.979, 23.546], [2.78, 6.774, 16.183], [3.878, 7.233, 23.547], [6.92, 1.702, 14.283], [9.123, 8.528, 23.924], [5.736, 7.436, 19.296], [2.124, 6.091, 23.97], [2.111, 3.278, 23.913], [5.623, 9.893, 22.443], [2.027, 0.053, 18.334], [9.119, 0.833, 23.972], [3.872, 0.508, 22.152], [5.628, 8.529, 23.922], [9.261, 0.583, 18.486], [5.375, 0.477, 18.428], [5.622, 4.642, 22.455], [7.285, 10.22, 18.292], [4.052, 3.326, 19.754], [2.139, 4.051, 20.256], [7.387, 3.616, 19.744], [5.614, 0.833, 23.97], [0.158, 9.581, 17.83], [2.231, 9.575, 20.18], [7.367, 1.979, 23.554], [5.876, 2.209, 19.341], [9.118, 9.892, 22.445], [3.906, 4.286, 18.006], [9.126, 6.086, 23.976], [3.877, 3.229, 21.966], [3.9, 9.471, 18.174], [3.875, 5.755, 22.162], [9.52, 8.276, 16.532], [8.487, 7.75, 18.394], [5.607, 4.525, 20.34], [3.476, 1.619, 18.601], [9.11, 3.276, 23.93], [7.365, 3.226, 21.969], [2.121, 9.897, 22.439], [9.031, 9.742, 20.29], [0.369, 5.754, 22.161], [3.957, 8.263, 19.813], [7.715, 4.483, 17.981], [0.219, 3.258, 19.838], [8.85, 2.186, 19.633], [0.705, 1.467, 18.983], [2.42, 0.334, 16.321], [2.226, 5.448, 17.647], [5.552, 9.831, 20.28], [0.367, 8.479, 21.962], [7.375, 7.233, 23.554], [6.31, 10.28, 14.994], [7.377, 8.477, 21.964], [3.651, 9.358, 12.43], [7.194, 4.113, 14.917], [3.789, 3.477, 12.134], [0.222, 8.344, 14.863], [8.119, 9.378, 15.194], [1.459, 0.853, 10.949], [5.827, 6.317, 16.79], [8.744, 7.13, 12.274], [0.291, 6.701, 17.078], [8.931, 2.614, 14.963], [3.473, 2.416, 16.277], [0.4, 4.505, 18.274], [2.882, 8.763, 15.291], [9.114, 1.412, 16.741], [9.246, 8.795, 13.376], [10.039, 4.44, 15.396], [1.393, 5.647, 14.614], [8.382, 6.713, 15.989], [0.191, 7.338, 19.787]]}, "structure_after_r2SCAN": {"cell_angstrom": [10.5, 10.5, 29.0], "elements": "O O O O O O Si Si Si O O O Si O Si Si Si Si O O O O O Si O O O Si O O Si O O O Si O O O Si O O Si O O O O O Si Si O Si O O O O O Si O O Si O Si O Si Si Si O O Si O O O O Hf Hf O Hf Hf O O Hf O O O Hf O O O O O O O Hf O Hf O O O O O Hf Hf O O O Hf Hf Hf O Hf O Hf O O O Hf O Hf O O O O O Hf O O O O O Hf O O Hf O Hf O O O Hf O O Hf Hf O O O Gd O O O Ra O O Gd Gd O Gd O Gd O Gd O Ra", "tags": "1100110000001101000110000111010110110110110000010000101110000101010101111222211212222121212221212122212221121111211212122121111222121111111122121111111111111111111", "positions_angstrom": [[0.069, 5.437, 12.289], [3.482, 5.022, 10.442], [2.245, 6.961, 5.808], [9.739, 0.756, 5.022], [4.359, 1.456, 12.417], [7.66, 10.362, 9.567], [4.377, 3.445, 6.59], [8.325, 4.834, 6.37], [2.793, 5.748, 6.736], [3.972, 4.904, 5.957], [1.731, 2.239, 8.66], [9.006, 8.667, 5.349], [5.002, 10.543, 12.057], [4.487, 3.84, 14.15], [6.05, 4.673, 8.598], [8.626, 0.822, 10.462], [5.438, 9.182, 6.426], [8.047, 7.608, 6.146], [8.058, 1.578, 6.792], [10.105, 2.769, 13.063], [3.545, 7.651, 10.446], [2.16, 9.079, 7.559], [0.265, 2.458, 6.598], [9.608, 6.411, 8.381], [4.755, 3.789, 8.15], [6.921, 3.793, 9.62], [2.853, 7.13, 13.068], [0.622, 10.013, 11.098], [3.973, 8.956, 5.75], [2.001, 4.934, 15.888], [6.451, 1.424, 6.67], [9.788, 1.666, 9.669], [5.977, 3.819, 12.118], [10.213, 9.863, 7.229], [9.186, 5.872, 11.5], [1.024, 3.421, 10.882], [1.187, 9.284, 5.151], [5.554, 6.066, 9.269], [6.06, 3.749, 13.828], [9.506, 5.06, 7.482], [9.478, 6.04, 9.918], [0.562, 3.841, 12.416], [5.422, 9.258, 8.069], [1.712, 4.614, 7.208], [3.032, 2.526, 6.476], [6.487, 8.022, 6.02], [5.645, 2.652, 5.958], [3.924, 6.285, 9.578], [9.346, 2.083, 5.932], [3.34, 6.514, 8.049], [2.411, 8.58, 6.023], [6.914, 4.845, 7.217], [7.708, 1.916, 11.23], [8.411, 7.38, 7.755], [0.412, 9.487, 9.621], [9.526, 10.351, 11.538], [0.835, 2.082, 9.998], [0.404, 7.352, 8.152], [8.251, 6.157, 5.433], [1.647, 2.975, 7.23], [6.047, 0.08, 5.866], [2.975, 8.169, 11.881], [5.942, 1.275, 8.203], [7.258, 3.476, 11.15], [10.173, 9.781, 5.608], [6.058, 10.4, 9.084], [8.738, 3.546, 5.448], [5.22, 10.388, 10.444], [0.667, 8.96, 8.172], [8.375, 4.483, 11.679], [1.452, 8.889, 11.848], [6.368, 10.208, 12.923], [2.662, 7.703, 18.796], [2.027, 5.557, 22.054], [9.024, 5.55, 22.06], [0.276, 1.415, 21.762], [0.281, 8.14, 23.155], [7.2, 9.515, 19.297], [5.273, 1.803, 16.225], [7.278, 6.666, 21.775], [9.175, 6.194, 16.613], [7.278, 1.417, 21.769], [5.53, 6.996, 23.586], [0.26, 4.137, 21.571], [3.777, 2.887, 23.155], [9.052, 5.502, 20.006], [2.026, 1.747, 23.572], [1.915, 4.066, 13.268], [5.524, 4.185, 23.539], [4.927, 9.622, 15.226], [2.036, 9.44, 23.518], [3.794, 9.389, 21.566], [0.272, 2.888, 23.154], [2.724, 7.562, 15.909], [3.785, 8.142, 23.154], [6.812, 2.308, 14.024], [9.031, 9.437, 23.532], [5.614, 8.319, 18.913], [2.031, 7.0, 23.578], [2.019, 4.187, 23.521], [5.531, 10.802, 22.05], [1.927, 0.922, 18.049], [9.027, 1.742, 23.58], [3.78, 1.417, 21.76], [5.535, 9.438, 23.53], [9.181, 1.418, 18.285], [5.258, 1.368, 18.183], [5.53, 5.551, 22.062], [7.148, 11.073, 17.985], [3.972, 4.237, 19.376], [2.039, 4.954, 19.838], [7.296, 4.522, 19.374], [5.522, 1.742, 23.577], [0.102, 10.44, 17.535], [2.139, 10.473, 19.852], [7.275, 2.888, 23.162], [5.78, 3.122, 18.998], [9.026, 10.801, 22.052], [3.839, 5.195, 17.658], [9.034, 6.995, 23.584], [3.785, 4.138, 21.573], [3.786, 10.375, 17.873], [3.782, 6.664, 21.77], [9.551, 9.204, 16.204], [8.356, 8.545, 17.942], [5.528, 5.424, 19.969], [3.365, 2.498, 18.297], [9.018, 4.185, 23.537], [7.273, 4.135, 21.576], [2.029, 10.806, 22.046], [8.908, 10.571, 19.914], [0.277, 6.663, 21.769], [3.853, 9.133, 19.458], [7.615, 5.368, 17.602], [0.108, 4.163, 19.465], [8.751, 3.092, 19.3], [0.597, 2.35, 18.663], [2.295, 1.108, 16.022], [2.117, 6.312, 17.377], [5.458, 10.691, 19.935], [0.275, 9.388, 21.569], [7.283, 8.142, 23.161], [6.252, 11.04, 14.924], [7.284, 9.386, 21.571], [3.866, 9.414, 12.466], [7.0, 4.802, 14.546], [3.618, 3.516, 11.996], [-0.029, 9.182, 14.438], [8.0, 10.219, 15.228], [1.439, 0.908, 10.971], [5.664, 7.077, 16.396], [8.575, 7.184, 12.101], [0.224, 7.549, 16.664], [8.812, 3.273, 14.758], [3.296, 3.168, 15.947], [0.232, 5.432, 17.941], [2.823, 9.549, 14.993], [8.967, 2.156, 16.536], [8.484, 8.93, 13.369], [9.837, 5.175, 15.14], [1.289, 6.212, 14.321], [8.361, 7.616, 15.402], [0.069, 8.188, 19.431]]}, "run_times": ["melt and quench of 2 cells with the learned potential PET-MAD, 64 runs (163 atoms): 2,218 to 5,334 s each on 4 vCPUs (AMD EPYC, Intel Xeon).", "r²SCAN relaxation in VASP, 128 runs (163 atoms): 1,166 to 4,806 s each on 16 vCPUs (AMD EPYC, Intel Xeon).", "HSE06 single point in VASP, 4 runs (163 atoms): 1,309 to 2,585 s each on 16 vCPUs (AMD EPYC, Intel Xeon)."]}